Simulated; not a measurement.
{"formula": "CsErZnTe3", "space_group": "Cmcm", "property": "the gap and the moments in a hybrid functional", "method": {"name": "a hybrid functional, starting from the crystal as relaxed in r²SCAN+rVV10", "program": "dft", "settings": {"hybrid": "r2SCANh"}, "run_in": "r²SCANh", "as_run": ["The DFT code calculated the crystal as relaxed in r²SCAN+rVV10, with no atom moved, in r²SCANh, which has 10% exact exchange at every range, with the rest of exchange and correlation from r²SCAN."], "in_general": "Bands and any moments are made self-consistent in the hybrid from the ground state's magnetic order, with atoms held and without spin–orbit coupling. The less a crystal screens, the more exact exchange it needs. In our tests against 125 nonmagnetic solids' measured gaps, HSE06 was mostly nearer where PBE0 gave under 5 eV, which averaged 0.5 too wide. PBE0 was nearer above. Beyond 6.5 eV both fell short. The DFT code gives the levels and the moments, and our own scripts find the band edges among them.", "caveats": ["The 4f electrons of Er are held in the core, so these bands lack their levels, some of which may really lie inside a gap.", "Spin–orbit coupling, which is left out, may narrow this gap. In our tests on 257 tellurides, pooled over methods from PBE and r²SCAN to hybrids and G₀W₀, it took 0.2 eV off the gap in the median, and up to 0.6.", "Our PAW files hold the 4f electrons of Er in the core, as those of a trivalent ion, so its 4f moments and levels are left out unless a method treats that shell by name."]}, "notes": ["The DFT code calculated the crystal as relaxed in r²SCAN+rVV10, with no atom moved, in r²SCANh, which has 10% exact exchange at every range, with the rest of exchange and correlation from r²SCAN.", "The 4f electrons of Er are held in the core, so these bands lack their levels, some of which may really lie inside a gap."], "values": {"band_gap_by_r²SCANh_in_eV": 2.23}, "structure": {"cell": {"a": 4.353, "b": 16.746, "c": 11.537}, "sites": [["Cs", "4c", 0, 0.2552, 0.25], ["Er", "4a", 0, 0, 0], ["Zn", "4c", 0, 0.5402, 0.25], ["Te", "4c", 0, 0.942, 0.25], ["Te", "8f", 0, 0.3779, 0.5555]], "relaxed_in": "r²SCAN+rVV10", "starting_structure": "a measured one from the Crystallography Open Database"}, "notes_on_the_results": {"notes": ["Band gap (r²SCANh): 2.23 eV, direct, at Γ. The conduction bands are as low at the zone-boundary point k = (0, 1, 0), to within 0.01 eV. Spin–orbit coupling, which is left out, may narrow this gap. In our tests on 257 tellurides, pooled over methods from PBE and r²SCAN to hybrids and G₀W₀, it took 0.2 eV off the gap in the median, and up to 0.6. r²SCAN+rVV10's own gap is 1.71 eV, and direct. Here k is in the reciprocal axes of the conventional cell."]}, "run_times": {"this_calculation": ["r²SCANh single point with band energies (12 atoms, 24 k-points, bands at 3 k-points): 2.9 min on 16 vCPUs (AMD EPYC)."]}}